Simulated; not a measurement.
{"formula": "C8H8Cu2N8", "space_group": "P2_1/c", "property": "point defect", "of": {"defect": "H vacancy", "site": ["H", "4e", 0.0694, 0.0083, 0.8468]}, "method": {"name": "HSE06 supercell at one k-point, with the atoms held where r²SCAN+rVV10 left them after a search in PBEsol, and corrected for its size", "program": "VASP 6.6.1, with our DFT code for the band gap and the permittivities, and pydefect 0.10.1 for the correction"}, "notes": ["Charges from +3 to −1 were calculated, in a supercell of 104 atoms whose images lie 8.4 Å apart. There, at one mean-value k-point, away from Γ, VASP relaxed twelve defect structures with PBEsol, and then, with r²SCAN+rVV10, the best at each charge that the defect held. A relaxation stops, often at its first step in the second functional, once it is predicted to gain under 4 meV more in the first or 8 meV in the second, and that gain is counted. One that runs out of steps may have up to 50 meV left. The size correction (after Kumagai and Oba) uses a static permittivity of 3.6 to 3.9 by axis. Of three sites it is on the one that is lowest at a charge of +1, by 0.25 and 0.68 eV in PBEsol. Its other charges were started only there, and on another site its levels may differ. Of the four sites that H has, only three were calculated.", "Only the nearest neighbours are listed, so longer bonds may be left out.", "The remaining notes are on the crystal's structure and ground state.", "The gap in r²SCAN+rVV10 is typically 20 to 30% too narrow, by our tests."], "caution": "Some of these results are doubtful; see the notes after them.", "structure": {"cell": {"a": 5.961, "b": 12.711, "c": 8.429, "beta": 118.93}, "sites": [["Cu", "4e", 0.038, 0.1526, 0.4962], ["C", "4e", 0.0302, 0.0286, 0.0878], ["C", "4e", 0.0597, 0.2461, 0.3364], ["C", "4e", 0.4382, 0.5622, 0.8049], ["C", "4e", 0.479, 0.1013, 0.2545], ["N", "4e", 0.0555, 0.2013, 0.7207], ["N", "4e", 0.2914, 0.5657, 0.1319], ["N", "4e", 0.304, 0.0234, 0.2118], ["N", "4e", 0.3176, 0.0388, 0.6004], ["H", "4e", 0.0227, 0.6115, 0.4368], ["H", "4e", 0.0694, 0.0083, 0.8468], ["H", "4e", 0.3504, 0.637, 0.8017], ["H", "4e", 0.4294, 0.1803, 0.202]], "relaxed_in": "r²SCAN+rVV10", "starting_structure": "a measured one from the Crystallography Open Database"}, "values": {"host_band_gap_eV": 4.09, "stable_charges": [0, -1], "further_charges_may_be_stable": true, "transition_levels": [{"charges": "0/-1", "above_valence_band_eV": 2.8, "below_conduction_band_eV": 1.29}]}, "ground_state": {"method": "r²SCAN+rVV10", "program": "our DFT code", "energy_above_hull_meV_per_atom": 247, "magnetic_order": "none"}, "notes_on_the_results": {"notes": ["VASP then ran HSE06 on two of the defect's structures and on the perfect cell, with the atoms held. Those are the states that were stable in r²SCAN or might become so, and the hybrid hasn't tested any other charge. The valence-band top is the perfect cell's highest level, moved by r²SCAN's step from its k-point to the true top, and the gap of 4.1 eV is HSE06's by our DFT code.", "As the Fermi level rises through the gap, the defect's charge seems to go from 0 to −1. (0/−1) lies 2.80 eV above the valence-band top and 1.29 eV below the conduction-band bottom. No positive state was found to be stable in the gap.", "Counting from the valence-band top, the study from r²SCAN+rVV10's energies, in the same gap, has (0/−1) at 2.71 eV.", "At a charge of 0, with one unpaired electron and 63% of the atoms' spin on one C, its nearest C (at first 1.09 Å away) moves about 0.5 Å outwards. At a charge of −1, one H atom nearby moves 1.0 Å, and then has 1 C at 1.08 Å, while 3 other H atoms move 0.6 to 0.7 Å.", "The study in r²SCAN has this doubt. The charge +1 would be stable if its energy weren't taken to move with the valence-band top from r²SCAN to HSE06. In our runs HSE06 gave about two thirds of such defects a positive charge, so any level near that band may be wrong, and +1 may be stable.", "The study in r²SCAN has these doubts, which the hybrid hasn't tested. A separate search, for the crystal's doping limits, found this defect lower, with a formation energy at the valence-band top of 3.52 eV at a charge of −1, though perhaps on another site. So a stable charge or a level may be missing or wrong here.", "HSE06 often makes so wide a gap too narrow, by a few tenths of an eV or, in the widest, by over 2 eV, so levels may lie further from one edge or both than is given, and one just inside the true gap may be missed."], "on_the_method": {"known_error": "This sort of defect wasn't checked systematically, but donors' levels deeper than 0.1 eV were 0.3 eV from measured ones on average, and anion vacancies' 0.5 eV."}}, "run_times": {"this_property": ["Our DFT code, r²SCAN single point, 2 runs (52 atoms): 8 s (24 k-points) and 11 s (90 k-points) on 16 vCPUs (AMD EPYC).", "Our DFT code, r²SCAN single point with band energies, 3 runs (52 atoms): from 10 s (24 k-points, bands at 22 k-points) to 23 s (24 k-points, bands at 60 k-points) on 16 vCPUs (AMD EPYC), summing to 43 s.", "Our DFT code, HSE06 single point with band energies (52 atoms, 24 k-points, bands at 4 k-points): 3.0 min on 32 vCPUs (AMD EPYC).", "Our DFT code, r²SCAN DFPT Γ-point phonons, permittivity and Born charges with their ground state (52 atoms, 40 k-points, further k-points of its own for the field's response): 3.8 min on 16 vCPUs (AMD EPYC).", "pydefect, finite-size charge corrections, 12 runs: 2 to 4 s each on 4 vCPUs, summing to 30 s.", "Its runs, timed or not, include those on the perfect crystal, and the semilocal search for the defect's structures."]}}